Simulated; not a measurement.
{"formula": "IrSi3", "space_group": "P6_3mc", "property": "sound speeds, the Debye temperature, and rough estimates of the thermal conductivity", "method": {"name": "Christoffel's equation for sound, starting from the crystal as relaxed in vdW-DF3-opt2", "program": "VASP 6.6.1", "in_general": "The elastic constants, from strained cells in the ground state's own method, give the speeds and the Debye temperature. Cahill's model gives the conductivity of a glass, and Slack's formula a rough one for the crystal, with no scattering calculated and the anharmonicity guessed from Poisson's ratio. In our test on 51 measured crystals, with r²SCAN's elastic constants, Slack's was typically off by a factor of 2.6, either way. The ground state's own program gives the stresses. Our own scripts fit the elastic constants to them, and apply the published formulas."}, "caution": "Some of these results are doubtful; see the notes after them.", "structure": {"cell": {"a": 4.773, "c": 6.359}, "sites": [["Ir", "2b", "1/3", "2/3", 0], ["Si", "6c", 0.1671, 0.8329, 0.328]], "relaxed_in": "vdW-DF3-opt2", "starting_structure": "a calculated one from the Materials Project"}, "values": {"longitudinal_sound_speed_of_a_polycrystal_in_km/s": null, "shear_sound_speed_of_a_polycrystal_in_km/s": null, "Debye_mean_of_the_sound_speeds_in_km/s": null, "highest_sound_speed_in_any_direction_in_km/s": null, "lowest_sound_speed_in_any_direction_in_km/s": null, "acoustic_impedance_of_a_polycrystal_in_MRayl": null, "Debye_temperature_from_the_elastic_constants_in_K": null, "least_lattice_thermal_conductivity_at_300_K_by_Cahill's_model_in_W/(m_K)": null, "lattice_thermal_conductivity_at_300_K_by_Slack's_formula_in_W/(m_K)": null}, "notes_on_the_results": {"notes": ["Sound, from the elastic constants by VASP's vdW-DF3-opt2: there are no speeds to give.", "Stiffness: a strain of about 2% moves atoms by up to 0.44 Å, too far for the stresses to be taken as linear in it, so there are no reliable elastic constants. The crystal is very soft along that motion, or unstable. Atoms of the site Si move furthest, one of them roughly along c, under the strain ε₁ = −0.5%, ε₂ = −1.5%, ε₄ = −1.5%, ε₅ = +2.6%, ε₆ = −1.7% (x along a and y in the plane of a and b).", "A linear fit to the stresses all the same gives, in GPa, C₁₁ = 25.5, C₁₂ = 279, C₁₃ = 71.1, C₃₃ = 169, C₄₄ = −2.1 (atoms relaxed under strains of about 2%, x along a and y in the plane of a and b). By those the crystal would be mechanically unstable. These numbers may be far off, and don't count as results."]}, "run_times": {"this_calculation": ["The learned potential PET-OMat, finite-difference Hessian to precondition DFT's relaxation, 4 runs (8 atoms): 9 to 11 s each on 4 vCPUs (Intel Xeon), summing to 39 s.", "VASP, vdW-DF3-opt2 relaxation in a fixed cell for the elastic constants, 4 runs (8 atoms, 2,156 k-points): from 4.4 min (3 steps) to 54 min (18 steps) on 16 vCPUs (Intel Xeon), summing to 98 min.", "Together these used 26 vCPU-hours."]}}